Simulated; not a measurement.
{"series": "Ions by the loss of NCO from Sb(NCO)X2, in the gas", "what_changes": "the ligand X", "about": "These values are gathered from the members' own records, and the series may have further members that aren't given here. A pair of members is compared in the methods that have both. The methods disagree on it if two put it in opposite orders, each by more than any stated margin, and it's otherwise too close to tell if one is within that margin. Signs are counted likewise. A percentage is null where the mean size is within the margin. Agreement between methods doesn't show that they're right.", "quantities": [{"quantity": "the threshold at 0 K of dissociative attachment, with the electron on what is lost, in eV", "methods_and_checks": ["A threshold is the least energy that an electron has to bring for the parts at rest, with no barrier or resonance calculated, and a negative one means that the step gives out energy. Single points in PySCF, in a triple-zeta basis with diffuse functions (quadruple zeta for CCSD(T)), on ωB97X-D3(BJ) structures, with a shared spin–orbit shift and, unless the value is vertical, zero-point energy. A member may never have been made. Each ion has the lowest form that any start reached. Other isomers weren't searched for, and may lie lower. Thresholds of attachment aren't checked against measurements."], "members": [{"member": "e⁻ + SbH2(NCO) → SbH2 + NCO⁻ (X = H)", "ωB97M-V": -0.35, "PBE0-D3(BJ)": -0.26, "r²SCAN-D4": -0.3, "B2GP-PLYP-D3(BJ)": -0.31, "CCSD(T)": -0.38}, {"member": "e⁻ + SbMe2(NCO) → SbMe2 + NCO⁻ (X = Me)", "ωB97M-V": 0.01, "PBE0-D3(BJ)": 0.08, "r²SCAN-D4": 0.05, "B2GP-PLYP-D3(BJ)": 0.04, "CCSD(T)": -0.02}, {"member": "e⁻ + SbCl2(NCO) → SbCl2 + NCO⁻ (X = Cl)", "ωB97M-V": -0.17, "PBE0-D3(BJ)": -0.09, "r²SCAN-D4": -0.1, "B2GP-PLYP-D3(BJ)": -0.13, "CCSD(T)": -0.17}], "agreement": {"margin": 0.05, "all methods": {"on_each_member's_sign": {"agree": 2, "disagree": 0, "too_close_to_tell": 1}, "on_each_pair's_order": {"agree": 3, "disagree": 0}}, "PBE0-D3(BJ) against ωB97M-V": {"on_each_member's_sign": {"agree": 2, "disagree": 0, "too_close_to_tell": 1}, "on_each_pair's_order": {"agree": 3, "disagree": 0}, "mean_difference": 0.08, "mean_absolute_difference_as_percent_of_the_mean_size": 45.3, "mean_absolute_difference_in_changes_between_members_as_percent_of_their_mean_size": 5.6}, "r²SCAN-D4 against ωB97M-V": {"on_each_member's_sign": {"agree": 2, "disagree": 0, "too_close_to_tell": 1}, "on_each_pair's_order": {"agree": 3, "disagree": 0}, "mean_difference": 0.0533, "mean_absolute_difference_as_percent_of_the_mean_size": 30.2, "mean_absolute_difference_in_changes_between_members_as_percent_of_their_mean_size": 8.3}, "B2GP-PLYP-D3(BJ) against ωB97M-V": {"on_each_member's_sign": {"agree": 2, "disagree": 0, "too_close_to_tell": 1}, "on_each_pair's_order": {"agree": 3, "disagree": 0}, "mean_difference": 0.0367, "mean_absolute_difference_as_percent_of_the_mean_size": 20.8, "mean_absolute_difference_in_changes_between_members_as_percent_of_their_mean_size": 2.8}, "CCSD(T) against ωB97M-V": {"on_each_member's_sign": {"agree": 2, "disagree": 0, "too_close_to_tell": 1}, "on_each_pair's_order": {"agree": 3, "disagree": 0}, "mean_difference": -0.02, "mean_absolute_difference_as_percent_of_the_mean_size": 11.3, "mean_absolute_difference_in_changes_between_members_as_percent_of_their_mean_size": 8.3}}}, {"quantity": "the threshold at 0 K of dissociative ionisation, in eV", "methods_and_checks": ["A threshold is the least energy that an electron has to bring for the parts at rest, with no barrier or resonance calculated, and a negative one means that the step gives out energy. Single points in PySCF, in a triple-zeta basis with diffuse functions (quadruple zeta for CCSD(T)), on ωB97X-D3(BJ) structures, with a shared spin–orbit shift and, unless the value is vertical, zero-point energy. A member may never have been made. Each ion has the lowest form that any start reached. Other isomers weren't searched for, and may lie lower. The check that follows covers only the members that are marked as within it. On 16 measured thresholds of dissociative ionisation (of halomethanes, three hydrides and three carbonyls), ωB97M-V is off by a mean of 0.25 eV (2.1%), which passes the limit of 3% that was set beforehand, as do its trends."], "members": [{"member": "e⁻ + SbH2(NCO) → SbH2⁺ + NCO + 2 e⁻ (X = H)", "ωB97M-V": 11.77, "PBE0-D3(BJ)": 11.89, "r²SCAN-D4": 11.92, "B2GP-PLYP-D3(BJ)": 11.9, "CCSD(T)": 11.79}, {"member": "e⁻ + SbMe2(NCO) → SbMe2⁺ + NCO + 2 e⁻ (X = Me)", "ωB97M-V": 10.96, "PBE0-D3(BJ)": 11.0, "r²SCAN-D4": 11.01, "B2GP-PLYP-D3(BJ)": 11.11, "CCSD(T)": 11.05}, {"member": "e⁻ + SbCl2(NCO) → SbCl2⁺ + NCO + 2 e⁻ (X = Cl)", "ωB97M-V": 11.64, "PBE0-D3(BJ)": 11.65, "r²SCAN-D4": 11.59, "B2GP-PLYP-D3(BJ)": 11.75, "CCSD(T)": 11.69}], "agreement": {"margin": 0.05, "all methods": {"on_each_member's_sign": {"agree": 3, "disagree": 0}, "on_each_pair's_order": {"agree": 3, "disagree": 0}}, "PBE0-D3(BJ) against ωB97M-V": {"on_each_member's_sign": {"agree": 3, "disagree": 0}, "on_each_pair's_order": {"agree": 3, "disagree": 0}, "mean_difference": 0.0567, "mean_absolute_difference_as_percent_of_the_mean_size": 0.5, "mean_absolute_difference_in_changes_between_members_as_percent_of_their_mean_size": 13.6}, "r²SCAN-D4 against ωB97M-V": {"on_each_member's_sign": {"agree": 3, "disagree": 0}, "on_each_pair's_order": {"agree": 3, "disagree": 0}, "mean_difference": 0.05, "mean_absolute_difference_as_percent_of_the_mean_size": 0.7, "mean_absolute_difference_in_changes_between_members_as_percent_of_their_mean_size": 24.7}, "B2GP-PLYP-D3(BJ) against ωB97M-V": {"on_each_member's_sign": {"agree": 3, "disagree": 0}, "on_each_pair's_order": {"agree": 3, "disagree": 0}, "mean_difference": 0.13, "mean_absolute_difference_as_percent_of_the_mean_size": 1.1, "mean_absolute_difference_in_changes_between_members_as_percent_of_their_mean_size": 4.9}, "CCSD(T) against ωB97M-V": {"on_each_member's_sign": {"agree": 3, "disagree": 0}, "on_each_pair's_order": {"agree": 3, "disagree": 0}, "mean_difference": 0.0533, "mean_absolute_difference_as_percent_of_the_mean_size": 0.5, "mean_absolute_difference_in_changes_between_members_as_percent_of_their_mean_size": 8.6}}}, {"quantity": "the threshold at 0 K of dissociative attachment, with the electron on what remains, in eV", "methods_and_checks": ["A threshold is the least energy that an electron has to bring for the parts at rest, with no barrier or resonance calculated, and a negative one means that the step gives out energy. Single points in PySCF, in a triple-zeta basis with diffuse functions (quadruple zeta for CCSD(T)), on ωB97X-D3(BJ) structures, with a shared spin–orbit shift and, unless the value is vertical, zero-point energy. A member may never have been made. Each ion has the lowest form that any start reached. Other isomers weren't searched for, and may lie lower. Thresholds of attachment aren't checked against measurements."], "members": [{"member": "e⁻ + SbH2(NCO) → SbH2⁻ + NCO (X = H)", "ωB97M-V": 1.82, "PBE0-D3(BJ)": 1.85, "r²SCAN-D4": 1.77, "B2GP-PLYP-D3(BJ)": 2.04, "CCSD(T)": 1.87}, {"member": "e⁻ + SbMe2(NCO) → SbMe2⁻ + NCO (X = Me)", "ωB97M-V": 2.65, "PBE0-D3(BJ)": 2.71, "r²SCAN-D4": 2.64, "B2GP-PLYP-D3(BJ)": 2.84, "CCSD(T)": 2.67}, {"member": "e⁻ + SbCl2(NCO) → SbCl2⁻ + NCO (X = Cl)", "note": "The methods disagree on the spin of SbCl2⁻: the triplet is lower in PBE0-D3(BJ) and r²SCAN-D4, by up to 0.10 eV. The relaxed SbCl2⁻ is taken as the singlet in every method.", "ωB97M-V": 1.43, "PBE0-D3(BJ)": 1.53, "r²SCAN-D4": 1.52, "B2GP-PLYP-D3(BJ)": 1.64, "CCSD(T)": 1.52}], "agreement": {"margin": 0.05, "all methods": {"on_each_member's_sign": {"agree": 3, "disagree": 0}, "on_each_pair's_order": {"agree": 3, "disagree": 0}}, "PBE0-D3(BJ) against ωB97M-V": {"on_each_member's_sign": {"agree": 3, "disagree": 0}, "on_each_pair's_order": {"agree": 3, "disagree": 0}, "mean_difference": 0.0633, "mean_absolute_difference_as_percent_of_the_mean_size": 3.2, "mean_absolute_difference_in_changes_between_members_as_percent_of_their_mean_size": 5.7}, "r²SCAN-D4 against ωB97M-V": {"on_each_member's_sign": {"agree": 3, "disagree": 0}, "on_each_pair's_order": {"agree": 3, "disagree": 0}, "mean_difference": 0.01, "mean_absolute_difference_as_percent_of_the_mean_size": 2.5, "mean_absolute_difference_in_changes_between_members_as_percent_of_their_mean_size": 11.5}, "B2GP-PLYP-D3(BJ) against ωB97M-V": {"on_each_member's_sign": {"agree": 3, "disagree": 0}, "on_each_pair's_order": {"agree": 3, "disagree": 0}, "mean_difference": 0.207, "mean_absolute_difference_as_percent_of_the_mean_size": 10.5, "mean_absolute_difference_in_changes_between_members_as_percent_of_their_mean_size": 2.5}, "CCSD(T) against ωB97M-V": {"on_each_member's_sign": {"agree": 3, "disagree": 0}, "on_each_pair's_order": {"agree": 3, "disagree": 0}, "mean_difference": 0.0533, "mean_absolute_difference_as_percent_of_the_mean_size": 2.7, "mean_absolute_difference_in_changes_between_members_as_percent_of_their_mean_size": 5.7}}}]}